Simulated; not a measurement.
{"formula": "EuSO4", "space_group": "Pnma", "property": "Bader charges", "method": {"name": "r²SCAN, with Bader's analysis of the density", "program": "our DFT code", "known_error": "In our tests on over 100 crystals, our DFT code's and VASP's mean charges of an element differed by 0.01 e in the median, and by about 0.3 e at most, in perchlorates, where our DFT code's match a calculation with all the electrons."}, "notes": ["A Bader charge is not an oxidation state: in a salt it's usually smaller, and in an alloy it also counts how the atoms share the space.", "Our own script averages the atoms' charges, and gives any maximum of the density on a bond between two like atoms of a non-metal or metalloid to those atoms.", "The remaining notes are on the crystal's structure and ground state.", "r²SCAN can make the volume of a compound of divalent Eu 5% too small.", "Going by its formulas, the lowest mixture of competing phases holds more trivalent Eu than the crystal does. r²SCAN binds that ion too weakly, and so puts the crystal too low against that mixture, by up to about 100 meV per atom.", "r²SCAN puts europium's filled 4f states too high, so the real gap may be much wider than r²SCAN's.", "r²SCAN can choose the wrong magnetic order, or give one to a crystal that really has none."], "caution": "The crystal's structure or ground state is in some doubt; see the notes after the results.", "values": {"mean_charges_e": {"Eu": 1.71, "S": 4.08, "O": -1.45}, "mean_basin_volumes_Å3": {"Eu": 18.1, "S": 3.3, "O": 13.8}}, "structure": {"cell": {"a": 8.35, "b": 5.353, "c": 6.881}, "sites": [["Eu", "4c", 0.184, 0.25, 0.1569], ["S", "4c", 0.0632, 0.25, 0.6842], ["O", "4c", 0.1961, 0.25, 0.5424], ["O", "4c", 0.406, 0.25, 0.9099], ["O", "8d", 0.0783, 0.0248, 0.8107]], "relaxed_in": "r²SCAN", "starting_structure": "a calculated one from the Materials Project"}, "ground_state": {"method": "r²SCAN", "program": "our DFT code", "energy_above_hull_meV_per_atom": 0, "magnetic_order": "ferromagnetic", "kind_of_order_is_decided_in_this_method": false}, "notes_on_the_results": {"notes": ["The remaining notes are on the crystal's structure and ground state.", "The magnetic order is undecided, since the lowest states are too close to rank with confidence.", "The gap depends on the order: in r²SCAN and on the same k-points, another state, with a net moment of 3.5 μB per formula unit, has a gap that is 0.09 eV wider."]}, "run_times": {"this_property": ["Our DFT code, r²SCAN single point with Bader charges (24 atoms, 120 k-points, spin-polarised): 41 s on 16 vCPUs (AMD EPYC)."]}}